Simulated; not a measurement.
{"formula": "Y2Cu2Ga", "space_group": "C2/c", "property": "orbital make-up of the electronic states", "method": {"name": "r²SCAN, with Löwdin's projections of the states", "program": "our DFT code", "known_error": "In our tests on 61 crystals, our DFT code and VASP agreed within 0.05 eV on a centre and 1 point on a share nine times in ten, but another choice of orbitals often changes a share by 10 to 60% of itself, and typically moves a centre by 0.1 eV, or by 0.3 for an early metal's d and 0.7 for a metal's p."}, "notes": ["Our DFT code projects the states on free atoms' orbitals, made orthogonal by Löwdin's method, and our own script averages over energy, so counts and shares are approximate.", "A shell's centre is the mean energy of the middle 80% of its filled states, over all its element's atoms, and its marks are the means around their 10% and 90% points. Its count includes its share of the bonds, so a formally empty shell has one too.", "Energies are from the Fermi level, and states are counted down to −12 eV, or −17 for Y 4d, Ga 4s and Ga 4p. A shell may have gaps between its marks, so its centre is a mean and needn't be a level. Weight in a distant band can pull a mark far out, and the centre too.", "Densities of states are of both spins, and are converged to about 5%, except beside narrow peaks and in dips. Those at the Fermi level are averaged over about 0.1 eV, so beside a steep edge they take in its tail.", "The rest of the states lies in shells that aren't named, such as most elements' outer s, or in no orbital, as between the atoms. Most metals' empty p shells aren't projected on, so their neighbours' counts and shares take in part of that weight.", "The d shell of Y is wide enough to take in part of the neighbours' states, so its weight in the filled states and at the Fermi level can be too high."], "values": {"filled_shells": {"Y 4d": {"electrons_per_atom": 2.1, "centre_eV": -2.11, "lower_mark_eV": -5.2, "upper_mark_eV": -0.3}, "Cu 3d": {"electrons_per_atom": 9.7, "centre_eV": -3.42, "lower_mark_eV": -3.9, "upper_mark_eV": -2.7}, "Ga 4s": {"electrons_per_atom": 1.2, "centre_eV": -6.63, "lower_mark_eV": -8.0, "upper_mark_eV": -2.5}, "Ga 4p": {"electrons_per_atom": 2.8, "centre_eV": -2.3, "lower_mark_eV": -4.9, "upper_mark_eV": -0.5}}, "states_at_the_fermi_level_per_eV_per_atom": 0.47, "mean_states_per_eV_per_atom_in_ranges_from_the_fermi_level": {"−1.5 to 0 eV": 0.58, "−0.3 to 0 eV": 0.59, "0 to 0.3 eV": 0.73, "0 to 1.5 eV": 0.78}, "shares_at_the_fermi_level_percent": {"Y 4d": 60, "Ga 4p": 15, "Cu 3d": 7, "Ga 4s": 1, "the rest": 17}, "states_at_the_fermi_level_per_eV_per_atom_of_its_element": {"Y 4d": 0.71, "Cu 3d": 0.079, "Ga 4s": 0.029, "Ga 4p": 0.35}}, "structure": {"cell": {"a": 9.434, "b": 5.473, "c": 7.785, "beta": 103.53}, "sites": [["Y", "8f", 0.1489, 0.1453, 0.1497], ["Cu", "8f", 0.137, 0.3629, 0.4992], ["Ga", "4e", 0, 0.649, 0.25]], "relaxed_in": "r²SCAN", "starting_structure": "a calculated one from the Alexandria database"}, "ground_state": {"method": "r²SCAN", "program": "our DFT code", "energy_above_hull_meV_per_atom": 32, "magnetic_order": "none"}, "notes_on_the_results": {"notes": ["Within 1.5 eV of the Fermi level the density of states, per eV and atom and averaged over about 0.1 eV, is highest (1.09) at +0.30 eV. It stays above half of that from +0.12 to +1.38 eV. Within 1.5 eV of the Fermi level it is lowest (0.44) at +0.05 eV."]}, "run_times": {"this_property": ["Our DFT code, r²SCAN single point with density of states (10 atoms, 320 k-points, 1,764-point k-mesh for the density of states): 64 s on 16 vCPUs (Intel Xeon)."]}}